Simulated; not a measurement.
{"formula": "Rb3Y(BO3)2", "space_group": "P-3m1", "property": "band gap", "method": {"name": "HSE06, without phonons or spin–orbit coupling, but for the values that name the coupling", "program": "dft", "known_error": "In our tests on crystals other than halides to which it gave 4 to 6 eV, HSE06 missed 14 measured band gaps by 0.4 eV on average, nearly always too narrow, and 28 edges of absorption by as much, either way."}, "values": {"band_gap_eV": 4.36, "gap_type": "direct", "valence_top_at": "Γ", "conduction_bottom_at": "Γ", "least_direct_gap_eV": 4.36, "band_gap_with_spin_orbit_eV": 4.36}, "structure": {"cell": {"a": 5.609, "c": 7.076}, "sites": [["Rb", "1a", 0, 0, 0], ["Rb", "2d", "1/3", "2/3", 0.2446], ["Y", "1b", 0, 0, 0.5], ["B", "2d", "1/3", "2/3", 0.6885], ["O", "6i", 0.1905, 0.8095, 0.6888]], "relaxed_in": "r²SCAN", "starting_structure": "a calculated one from the Alexandria database"}, "ground_state": {"method": "r²SCAN", "program": "dft", "energy_above_hull_meV_per_atom": 0, "band_gap_eV": 3.3, "magnetic_order": "none"}, "notes_on_the_results": {"notes": ["Spin–orbit coupling doesn't change the gap in r²SCAN on this structure, and so is taken not to change HSE06's."]}, "run_times": {"this_property": ["HSE06 single point with band energies (12 atoms, 36 k-points, bands at 2 k-points): 10 s on 16 vCPUs (AMD EPYC).", "r²SCAN+SOC single point with band energies (12 atoms, 4×4×4 k-mesh, with a search for the band edges over many further k-points): 6 s on 16 vCPUs (AMD EPYC).", "Together these used 4.3 vCPU-minutes.", "Of these, the runs added for a study of the band edges with spin–orbit coupling (methods run: r²SCAN+SOC) used 96 vCPU-seconds.", "A calculation may also rest on runs that weren't added for it."]}}